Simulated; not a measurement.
{"formula": "FeTiO3", "space_group": "Cmcm", "property": "magnetic ground state among collinear orders", "method": {"name": "r²SCAN+U (U = 2.5 eV on Fe and 1.4 eV on Ti)", "program": "dft", "known_error": "On oxides and halides with a U in our tests, it told rightly whether a magnet has a net moment or is an antiferromagnet in 158 of 184, missed measured ordered moments by 0.3 μB on average, and gave an order to 10 of 11 that really have none. Its competing phases and elements may have used any of our builds. Put on one zero, their energies agreed within 0.13 meV per atom in nine of ten, but about one magnetic run in fifty ended in another state."}, "notes": ["The moments are spins alone, and a site's is that within a sphere whose radius is about 0.4 of its atom's shortest bond.", "A label such as O2 counts that element's sites, in the structure's order.", "In our tests on oxides, the gap in r²SCAN with a U missed measured ones by 0.5 eV on average, and was about as often too wide as too narrow."], "caution": "Some of these results are doubtful; see the notes after them.", "values": {"magnetic_order": "antiferromagnetic", "kind_of_order_is_decided_in_this_method": true, "net_moment_μB_per_formula_unit": 0.0, "site_moments_μB": {"Fe": [3.28, -3.28], "O2": [0.04, -0.04]}, "list_of_orders": [{"order": "the ground state's order (spins opposed in none of the Fe–Fe pairs at 3.23 Å, all at 5.07 Å and none at 5.34 Å)", "energy_meV_per_magnetic_atom": -7.4}, {"order": "spins opposed in none of the Fe–Fe pairs at 3.23 Å, half at 5.07 Å and half at 5.34 Å", "energy_meV_per_magnetic_atom": -4.5}, {"order": "spins opposed in all of the Fe–Fe pairs at 3.23 Å, all at 5.07 Å and none at 5.34 Å", "energy_meV_per_magnetic_atom": -3.7}, {"order": "spins opposed in half of the Fe–Fe pairs at 3.23 Å, half at 5.07 Å and all at 5.34 Å", "energy_meV_per_magnetic_atom": -2.7}, {"order": "parallel spins", "energy_meV_per_magnetic_atom": 0}]}, "structure": {"cell": {"a": 5.336, "b": 10.399, "c": 5.336}, "sites": [["Fe", "4c", 0, 0.0873, 0.25], ["Ti", "4c", 0, 0.4349, 0.25], ["O", "4c", 0, 0.2695, 0.25], ["O", "8e", 0.2626, 0, 0]], "relaxed_in": "r²SCAN+U (U = 2.5 eV on Fe and 1.4 eV on Ti)", "starting_structure": "a calculated one from the Alexandria database"}, "ground_state": {"method": "r²SCAN+U", "program": "dft", "energy_above_hull_meV_per_atom": 76}, "notes_on_the_results": {"notes": ["By their coarse meshes of k-points, the list's energies can be several meV off.", "The crystal lies 76 meV per atom above another structure of this formula, one from the Materials Project in space group P-1.", "Spins are parallel out to 3.23 Å, and opposed in all of the Fe–Fe pairs at 5.07 Å and in none at 5.34 Å. The spins form alternating (100) layers, 2.7 Å apart.", "This is the lowest state found from ten collinear starts. The list's distances and energies, per Fe, are from rougher runs with fewer k-points, on the structure relaxed from parallel spins. With the full k-points, and relaxed only where that promised a gain, this state lies 7.4 meV per Fe below parallel spins. Relaxing this order promised next to no gain, so its structure is the one to which the parallel start relaxed. The list leaves out further states, from −2.2 up.", "The electrons with a U may settle in several states, and this is the lowest that a search found in this cell."]}}